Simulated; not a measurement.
{"formula": "SrMg3Al8", "space_group": "P3m1", "property": "relaxed structure and formation energy", "method": {"name": "r²SCAN", "program": "dft", "known_error": "On alloys and other crystals with few anions or none in our tests, it missed measured formation enthalpies by 0.05 eV per atom and volumes by 1.5% on average. Its competing phases and elements may have used any of our builds. Put on one zero, their energies agreed within 0.13 meV per atom in nine of ten, but about one magnetic run in fifty ended in another state."}, "notes": ["A learned potential took the relaxation's first steps, and DFT finished it. No distortion of lower symmetry was looked for, except any that an order of spins or orbitals brings, so the crystal may be unstable against one.", "The hull is built from a list of measured and predicted phases of these elements, in the same method. Most of those were relaxed by a learned potential and then loosely by DFT, which in a few left the potential's cell as it was.", "The states at the Fermi level are averaged over about 0.1 eV.", "A label such as Mg1 counts that element's sites, in the structure's order.", "The formation energy is relative to fcc Sr (ferromagnetic in r²SCAN, unlike the real metal; the moments lower that metal by about 8 meV per Sr atom), hcp Mg and fcc Al.", "Our list of phases has no other structure of this formula, so none was compared."], "values": {"formation_energy_eV_per_atom": -0.059, "energy_above_hull_meV_per_atom": 58, "cohesive_energy_eV_per_atom": 3.03, "band_gap_eV": 0.0, "states_at_fermi_level_per_eV_per_atom": 0.41, "unenhanced_sommerfeld_coefficient_mJ_per_K2_per_mol_of_atoms": 0.97, "density_g_per_cm3": 2.64, "volume_Å3_per_atom": 19.75, "magnetic_order": "none", "dimensions_of_bonding": 3, "is_polar": true, "nearest_neighbours_Å": {"Al–Al": 2.68, "Mg–Al": 3.12, "Sr–Al": 3.23}, "neighbours": {"Sr": "12 Al (3 at 3.23, 6 at 3.29 and 3 at 3.30 Å) and 4 Mg (1 at 3.44 and 3 at 3.45 Å)", "Mg1": "12 Al (3 at 3.12, 6 at 3.20 and 3 at 3.22 Å), 3 Mg at 3.35 Å and 1 Sr at 3.44 Å", "Mg2": "12 Al (3 at 3.13, 6 at 3.19 and 3 at 3.22 Å) and 4 Mg (1 at 3.17 and 3 at 3.35 Å)", "Mg3": "9 Al (6 at 3.16 and 3 at 3.26 Å), 1 Mg at 3.17 Å and 3 Sr at 3.45 Å", "Al1": "6 Al (3 at 2.68 and 3 at 2.73 Å) and 6 Mg at 3.22 Å [icosahedron]", "Al2": "6 Al (3 at 2.82 and 3 at 2.89 Å), 3 Sr at 3.23 Å and 3 Mg at 3.26 Å [icosahedron]", "Al3": "6 Al at 2.70 to 2.89 Å, 3 Mg (1 at 3.13 and 2 at 3.20 Å) and 2 Sr at 3.29 Å", "Al4": "6 Al at 2.68 to 2.82 Å, 5 Mg (1 at 3.12, 2 at 3.16 and 2 at 3.19 Å) and 1 Sr at 3.30 Å [icosahedron]"}, "lowest_mixture_of_other_formulas": [{"formula": "SrAl4", "space_group": "I4/mmm", "share_of_atoms": 0.417, "formation_energy_eV_per_atom": -0.26, "structure_is_from": "the Materials Project"}, {"formula": "MgAl2", "space_group": "P6_3/mmc", "share_of_atoms": 0.375, "formation_energy_eV_per_atom": -0.012, "structure_is_from": "the Materials Project"}, {"formula": "Mg3Al2", "space_group": "P4_132", "share_of_atoms": 0.208, "formation_energy_eV_per_atom": -0.018, "structure_is_from": "OQMD"}], "energy_above_that_mixture_meV_per_atom": 58}, "structure": {"cell": {"a": 5.498, "c": 9.052}, "sites": [["Sr", "1a", 0, 0, 0], ["Mg", "1a", 0, 0, 0.38], ["Mg", "1b", "1/3", "2/3", 0.4989], ["Mg", "1b", "1/3", "2/3", 0.8495], ["Al", "1c", "2/3", "1/3", 0.4421], ["Al", "1c", "2/3", "1/3", 0.934], ["Al", "3d", 0.4973, 0.5027, 0.1992], ["Al", "3d", 0.8365, 0.1635, 0.6783]], "relaxed_in": "r²SCAN", "before_relaxation": {"source": "a calculated one from the Alexandria database", "space_group": "P3m1", "cell": {"a": 5.568, "c": 8.977}, "sites": [["Sr", "1a", 0, 0, 0], ["Mg", "1a", 0, 0, 0.3773], ["Mg", "1b", "1/3", "2/3", 0.496], ["Mg", "1b", "1/3", "2/3", 0.8578], ["Al", "1c", "2/3", "1/3", 0.4389], ["Al", "1c", "2/3", "1/3", 0.9359], ["Al", "3d", 0.4962, 0.5038, 0.1944], ["Al", "3d", 0.8371, 0.1629, 0.6783]]}}, "notes_on_the_results": {"notes": ["No moments survive from a start with parallel spins."]}, "run_times": {"relaxation_and_ground_state": ["The learned potential PET-MAD, first guess at the structure, which DFT may not use (12 atoms): 15 s on 4 vCPUs (AMD EPYC).", "r²SCAN single point, 4 runs (12 atoms): from 11 s (196 k-points, light settings) to 17 s (196 k-points, spin-polarised, light settings) on 4 vCPUs (AMD EPYC), summing to 59 s.", "r²SCAN relaxation, 2 runs (12 atoms, 5 steps): 9 s (240 k-points) and 15 s (450 k-points) on 16 vCPUs (AMD EPYC).", "r²SCAN single point with band energies (12 atoms, 240 k-points, bands at 139 k-points): 15 s on 16 vCPUs (AMD EPYC).", "Together these used 15 vCPU-minutes."]}}